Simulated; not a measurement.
{"formula": "GeTa2Te4", "space_group": "P2_1/c", "property": "one free layer's structure and bands, and the energy to peel it off the crystal", "method": {"name": "r²SCAN+rVV10, with HSE06 for the gap that is marked so", "program": "dft", "known_error": "In our tests its exfoliation energies lay within the wide scatter of measurements for three crystals and 35% under the one measurement for a fourth, the gaps of 11 monolayers were on average a fifth narrower than tunnelling spectra give on a substrate (which itself narrows them), and the ionisation energies of three dichalcogenides were within 0.15 eV of the usual values on a substrate, so that with the narrow gaps their affinities came out 0.4 to 0.6 eV too large, while wide-gap BN's ionisation energy was 1.5 eV too small. Those tests were all without HSE06."}, "notes": ["X lies along the layer's a, and Y along its b.", "The layer's other figures leave out spin–orbit coupling.", "The shortest contact between the crystal's layers is Te–Te.", "The layer was relaxed with about 14 Å of vacuum between its images, keeping its symmetry, and wasn't tested for distortions or unstable vibrations. Its cell is converged to about 0.3% by its stress, with any steps made between relaxations in fixed cells.", "The space group and the ground state are the bulk crystal's, as are the sizes of the errors in the later notes, though their warnings about the method hold for the layer too."], "caution": "Some of these results are doubtful; see the notes after them.", "structure": {"free_layer": {"layer_group_in_its_standard_setting": "pbam", "cell": {"a": 6.471, "b": 7.888, "gamma": 90.0}, "columns": ["element", "x", "y", "height_Å"], "atoms": [["Ge", 0.0, 0.0, 0.0], ["Ge", 0.5, 0.5, 0.0], ["Ta", 0.1062, 0.6586, 0.0], ["Ta", 0.3938, 0.1586, 0.0], ["Ta", 0.6062, 0.8414, 0.0], ["Ta", 0.8938, 0.3414, 0.0], ["Te", 0.2146, 0.3834, -1.896], ["Te", 0.2854, 0.8834, -1.896], ["Te", 0.7146, 0.1166, -1.896], ["Te", 0.7854, 0.6166, -1.896], ["Te", 0.2146, 0.3834, 1.896], ["Te", 0.2854, 0.8834, 1.896], ["Te", 0.7146, 0.1166, 1.896], ["Te", 0.7854, 0.6166, 1.896]], "relaxed_in": "r²SCAN+rVV10"}, "bulk_crystal": {"cell": {"a": 6.471, "b": 7.904, "c": 15.128, "beta": 107.49}, "sites": [["Ge", "4e", 0.25, 0.1251, 0.2504], ["Ta", "4e", 0.1439, 0.0335, 0.7497], ["Ta", "4e", 0.3562, 0.7164, 0.75], ["Te", "4e", 0.0567, 0.2426, 0.3815], ["Te", "4e", 0.127, 0.7405, 0.3812], ["Te", "4e", 0.373, 0.5089, 0.1184], ["Te", "4e", 0.4423, 0.0088, 0.119]], "relaxed_in": "r²SCAN+rVV10", "starting_structure": "a guess, made by putting other elements into another crystal's structure, and relaxing or resizing it with learned potentials"}}, "values": {"exfoliation_energy_meV_per_Å2": 20.2, "exfoliation_energy_meV_per_atom": 74, "layer_band_gap_eV": 0.43, "layer_gap_is_direct": null, "layer_least_direct_gap_eV": 0.52, "layer_least_direct_gap_at": "a point 0.6 of the way from Γ to Y", "layer_band_gap_hse06_eV": 0.64, "layer_band_gap_with_spin_orbit_eV": 0.37, "layer_ionisation_energy_eV": 4.67, "layer_electron_affinity_eV": 4.24, "layer_magnetic_order": "none", "layer_thickness_between_outermost_nuclei_Å": 3.79, "layer_strain_when_freed_percent": {"least": -0.2, "greatest": 0.0}, "layer_spacing_in_the_crystal_Å": 7.21, "shortest_contact_between_layers_Å": 3.89}, "ground_state": {"method": "r²SCAN+rVV10", "program": "dft", "energy_above_hull_meV_per_atom": 0, "magnetic_order": "none"}, "notes_on_the_results": {"notes": ["The layer's gap comes out indirect, with its valence top at Γ and its conduction bottom at a point 0.6 of the way from Γ to Y, but by under 0.1 eV, too little for the method to settle.", "In HSE06, by the DFT code, at the same positions and without spin–orbit coupling, the layer's gap is 0.64 eV, direct or nearly so. The crystal's gap in HSE06 is 0.13 eV.", "In the DFT code's r²SCAN+rVV10, the layer's gap is 0.37 eV with spin–orbit coupling and 0.43 eV without.", "The remaining notes are on the crystal's structure and ground state.", "The ground state's bands, in r²SCAN+rVV10, touch or overlap only slightly, and that functional can close a real gap."]}, "run_times": {"this_property": ["r²SCAN+rVV10 single point, 8 runs: from 21 s (14 atoms, 63 k-points, cell with vacuum) to 2.9 min (28 atoms, 315 k-points) on 16 vCPUs, summing to 13 min.", "r²SCAN+rVV10 single point, 2 runs (14 atoms): 22 s (20 k-points, cell with vacuum) and 22 s (18 k-points) on 4 vCPUs (AMD EPYC).", "r²SCAN+rVV10 relaxation in a fixed cell, 4 runs (14 atoms, 63 k-points, cell with vacuum): from 18 s to 27 s (both of those: 4 steps) on 16 vCPUs (AMD EPYC), summing to 88 s.", "r²SCAN+rVV10 single point with band energies, 6 runs (14 atoms, 20 k-points, cell with vacuum): from 14 s (bands at 27 k-points) to 25 s (bands at 48 k-points) on 16 vCPUs (AMD EPYC), summing to 1.8 min.", "HSE06 single point with band energies, 5 runs: from 25 s (14 atoms, 12 k-points, bands at 2 k-points, cell with vacuum) to 72 s (28 atoms, 16 k-points, bands at 9 k-points) on 32 vCPUs (AMD EPYC), summing to 4.5 min.", "HSE06 single point, 2 runs: 16 s (14 atoms, 12 k-points, cell with vacuum) and 54 s (28 atoms, 16 k-points) on 32 vCPUs (AMD EPYC).", "r²SCAN+rVV10+SOC single point with band energies (14 atoms, 18 k-points, bands at 14 k-points): 24 s on 16 vCPUs (AMD EPYC).", "Together these used 7.6 vCPU-hours."]}}